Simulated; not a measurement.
{"step": "Al(CH3CH(CH3)O)(CH3)2* → Al(CH3)2* + CH3CH(CH3)O*", "face": "γ-TiAl(110)", "about": "Part of a network of reactions for the thermal atomic layer deposition of TiAl on itself. The slab was cut from the crystal at rev-vdW-DF2's lattice (a = 2.808, c = 4.064 Å), and is 8.4 Å thick, with its lowest 57% of atoms held and Al outermost. Its indices are those of the usual four-atom cell, whose a is √2 times that one. In rev-vdW-DF2 it had the lowest surface energy, by only 1 to 3%, of 8 endings of 5 low-index faces that aren't polar, each in its smallest cell, at chemical potentials midway between those of the film's equilibria with its two neighbouring solids. In rev-vdW-DF2's tests of this slab with Cl, CO and an adatom, a finer k-mesh than the energies' moved an energy of adsorption by up to 0.02 eV (1.3%), a wider cell (where the site was the same) by 0.02 eV (1.4%), and more held layers by 0.09 eV (6.0%), where the percentages are of those energies' mean size. The film is taken to be this form of the crystal, though it may grow in another, or be amorphous. The clean slab has no moment in rev-vdW-DF2, but r²SCAN+rVV10 has a magnetic state that is 5 meV an atom lower, which isn't used.", "method": "Plane-wave PAW DFT in our DFT code. rev-vdW-DF2 made the structures and vibrations, from starts that learned potentials proposed, and r²SCAN+rVV10, optB88-vdW and RPBE are single points on those structures. optB88-vdW is close kin to rev-vdW-DF2, so their agreement shows little, and RPBE has no dispersion, so it binds large fragments too weakly. A star marks what is adsorbed. Each fragment is alone in its cell on a clean face, where a film that grows is crowded and rough. Energies are electronic, with no zero-point energy unless they say so. The slab is Al48Ti36, with its lowest 48 atoms held, in a cell of 1.37 nm² by 27.5 Å, with a dipole correction. Its k-mesh is 2×2 shifted for structures and 3×3 for energies, which are extrapolated from a Gaussian smearing of 0.2 eV. Each energy had a search for lower electronic states. rev-vdW-DF2's also tested for a magnet, and the other methods have spin only where it found one. Wavenumbers are with the slab held still, so by the reduced mass the stretch of a bond to one of its atoms is too low, by up to about half where that atom is much the lighter. Reactants and products are each at their lowest found, and apart, from runs that aren't among those timed here. Free molecules and solids were relaxed in rev-vdW-DF2 too, in cells and meshes of their own, and each method has one cutoff for them and the slab. Atoms count as bonded within 1.22 times the sum of their covalent radii plus 0.1 Å, and hollows of different stacking aren't told apart.", "search": "The learned potential PET-MAD began 18 scans and 40 guesses with the bonds half made, and refined the lowest, which it also tried at 24 other places. Another learned potential climbed from 32 copies of the lowest tops. DFT tried 4 of the lowest paths, and a lower one may exist. Moves between sites and conformers are taken to be faster than the step. One calculator jumped between all these structures, which is the likely cause of any warning on its trajectory's energy.", "known_errors": ["Against 15 barriers of small molecules on Ru, Rh, Ir and NiAl, derived from measurements (three are those of functionals that match molecular beams, one of them RPBE), the mean absolute error was 0.41 eV (46% of the mean size) in rev-vdW-DF2, 0.50 (55%) in r²SCAN+rVV10, 0.35 (39%) in optB88-vdW and 0.16 (18%) in RPBE. On average rev-vdW-DF2 put the 7 from the gas 0.56 eV (77%) too low, the 5 splittings on the surface 0.29 eV (31%) too low and the 3 recombinations 0.28 eV (22%) too high. In rev-vdW-DF2, 29 differences between them of over 0.2 eV (0.87 on average) were 58% off, and 86% had the right sign. So rev-vdW-DF2 missed our pass mark (0.2 eV and 25%, with differences under 50% off and 85% right in sign). RPBE met it. Trends between faces are barely tested. No measured case had a halogen, a precursor or a large ligand, or was on Mo or a silicide.", "In all 26 whole reactions that were checked against tabulated enthalpies (of metal halides, carbonyls and RuO₄), all four methods put the way from the gaseous precursor to the film too far uphill, by a mean 1.6 to 1.9 eV a molecule (47% to 57% of the mean size). Their spread doesn't show this error, and how it's shared among the steps is unknown.", "A random 162 steps were searched again on PET-MAD alone, about three times as hard and from another seed. In rev-vdW-DF2 its top was over 0.1 eV lower (about 14% of a typical barrier) in 24, and that much higher in 11. Only 10 of the lower ones were converged saddles that lead to the products, and those were at most 0.5 eV lower.", "As a test of the program alone, VASP made r²SCAN+rVV10 single points on the same structures for 1099 steps of smaller fragments without spin. Its barriers differed from our DFT code's by a mean 0.004 eV (0.6% of their mean size), and by at most 0.03."], "outcome": "The top is a saddle that was converged on DFT's forces, with a negative curvature along its mode. DFT relaxations from its two sides gave the structures before and after it. Those could stop at 0.05 eV/Å, so either may be a shelf and no true minimum.", "top_above_the_reactants_eV": {"rev-vdW-DF2": 0.81, "r²SCAN+rVV10": 0.93, "optB88-vdW": 0.83, "RPBE": 0.72, "range": "0.21 eV, 26% of their mean size (0.12 eV without RPBE)"}, "top_above_the_free_molecule_eV": {"rev-vdW-DF2": -1.09, "r²SCAN+rVV10": -1.23, "optB88-vdW": -1.12, "RPBE": -0.02, "range": "1.21 eV, 140% of their mean size (0.14 eV without RPBE)", "signs": "too near zero to tell"}, "reaction_energy_eV": {"rev-vdW-DF2": 0.48, "r²SCAN+rVV10": 0.6, "optB88-vdW": 0.5, "RPBE": 0.41, "range": "0.19 eV, 38% of their mean size (0.12 eV without RPBE)", "signs": "agree"}, "rates": {"about": "By transition-state theory, at kT/h over the highest in free energy of the top and the two sides, with no tunnelling, diffusion or count of equivalent paths. Where two fragments meet, a constant is per site, and is to be multiplied by both coverages. The adsorbate's atoms vibrate harmonically on a rigid slab, with imaginary modes and those under 50 cm⁻¹ raised to that, which understates the entropy of what is loosely bound.", "°C": [200, 300, 400], "forward": {"rev-vdW-DF2_zero_point_change_to_the_top_eV": -0.04, "rev-vdW-DF2_prefactor_over_the_top_at_300_°C_per_s": "2.4e+13", "log10_rate_constant_per_s": {"rev-vdW-DF2": [5.1, 6.6, 7.7], "r²SCAN+rVV10": [3.8, 5.5, 6.7], "optB88-vdW": [4.9, 6.4, 7.5], "RPBE": [6.0, 7.3, 8.3], "range": [2.2, 1.8, 1.6], "range_without_RPBE": [1.3, 1.1, 1.0]}}, "backward": {"rev-vdW-DF2_zero_point_change_to_the_top_eV": 0.0, "rev-vdW-DF2_prefactor_over_the_top_at_300_°C_per_s": "1.0e+12", "log10_rate_constant_per_s": {"rev-vdW-DF2": [8.5, 9.2, 9.6], "r²SCAN+rVV10": [8.5, 9.1, 9.5], "optB88-vdW": [8.5, 9.1, 9.6], "RPBE": [8.7, 9.2, 9.7], "range": [0.2, 0.1, 0.2], "range_without_RPBE": [0.0, 0.1, 0.1]}}, "from_the_gas": {"about": "Of an ideal gas that is trapped at every collision, and then either leaves or takes this step, on 15 sites a nm².", "collisions_per_site_and_s_at_10_Pa": [7500.0, 6800.0, 6300.0], "log10_chance_per_collision": {"rev-vdW-DF2": [0.0, 0.0, 0.0], "r²SCAN+rVV10": [0.0, 0.0, 0.0], "optB88-vdW": [0.0, 0.0, 0.0], "RPBE": [-6.3, -6.2, -6.1], "range": [6.3, 6.2, 6.1], "range_without_RPBE": [0.0, 0.0, 0.0]}}}, "in_rev-vdW-DF2": {"apart": {"Al(CH3CH(CH3)O)(CH3)2*": "Al to 4 Al and 1 Ti; C to 1 Al; O to 1 Al", "Al(CH3)2*": "Al to 4 Al and 1 Ti", "CH3CH(CH3)O*": "O to 2 Al"}, "along_the_path": {"before": {"eV_against_the_top_on_the_structures_mesh": -0.7, "parting_Al1–O20_Å": 1.88, "bonded": "Al to 2 Al and 1 Ti; C to 1 Al; O to 1 Al"}, "top": {"eV_against_the_top_on_the_structures_mesh": 0.0, "parting_Al1–O20_Å": 3.2, "bonded": "Al to 4 Al and 1 Ti; C to 1 Al; O to 1 Al"}, "after": {"eV_against_the_top_on_the_structures_mesh": -0.47, "parting_Al1–O20_Å": 3.9, "bonded": "Al to 4 Al and 1 Ti; C to 1 Al; O to 2 Al"}}, "at_the_top": {"bonds_to_the_slab_Å": {"Al1–Al(s)": [2.6, 2.86, 2.91, 3.13], "Al1–Ti(s)": [2.65], "C6–Al(s)": [2.14], "O20–Al(s)": [1.78]}, "own_bonds_Å": {"Al1–C2": 1.98, "Al1–C6": 2.34, "C10–C14": 1.52, "C14–C16": 1.52, "C14–O20": 1.43}, "bader_charge_e": -1.5, "bader_charges_e": {"Al1": 0.91, "C2": -0.7, "C6": -0.86, "C10": 0.03, "C14": 0.51, "C16": 0.02, "O20": -1.35}, "work_function_eV": {"clean": 4.29, "with_it": 4.15}, "d_band_centre_of_the_bonded_atoms_when_clean_eV": 1.13, "largest_move_of_a_slab_atom_Å": 0.27, "wavenumbers_cm-1": "100i 29 43 61 65 72 105 118 135 153 170 203 223 225 253 262 301 379 393 424 518 549 612 620 632 671 824 895 910 948 1095 1119 1146 1163 1176 1312 1321 1341 1359 1383 1386 1394 1403 1423 1427 1437 1450 2812 2901 2920 2924 2929 2964 2989 2997 2998 3001 3006 3010 3019", "structure_Å": "Al1 0.00 0.00 1.37; C2 -0.79 0.41 3.13; H3 -1.78 0.89 3.04; H4 -0.91 -0.49 3.76; H5 -0.13 1.11 3.66; C6 1.74 -1.24 2.32; H7 1.80 -0.43 3.05; H8 1.03 -2.01 2.70; H9 2.73 -1.72 2.36; C10 2.54 3.99 3.58; H11 3.33 4.33 4.27; H12 2.23 4.85 2.97; H13 1.68 3.65 4.17; C14 3.05 2.86 2.69; H15 3.89 3.24 2.08; C16 3.55 1.67 3.51; H17 3.90 0.87 2.84; H18 2.76 1.28 4.16; H19 4.40 1.98 4.15; O20 1.99 2.47 1.81; Ti(s) -0.06 0.33 -1.25; Al(s) -2.27 -1.06 -0.01; Al(s) 2.04 -1.12 0.21; Al(s) -2.21 1.72 -0.04; Al(s) 2.00 1.75 0.18"}}, "notes": ["No barrier was sought between the gas and its adsorbed state."], "run_times": ["a search for a fragment's poses with the learned potential PET-MAD (104 atoms): 1,027 s on 16 vCPUs (Intel Xeon).", "a search for a step's saddles with the learned potential PET-MAD (104 atoms): 1,059 s on 16 vCPUs (AMD EPYC).", "rev-vdW-DF2 search for a saddle and its ends in our DFT code, with the learned potential PET-MAD choosing the steps, 2 runs (104 atoms): 494 to 1,255 s each on 16 vCPUs (AMD EPYC).", "rev-vdW-DF2 relaxation of a slab in our DFT code (84 atoms): 24 s on 16 vCPUs (AMD EPYC).", "rev-vdW-DF2 single point on a slab in our DFT code, with a search for lower electronic states, 3 runs (84 to 104 atoms): 22 to 467 s each on 16 vCPUs (AMD EPYC).", "r²SCAN+rVV10 single point on a slab in our DFT code, with a search for lower electronic states, 2 runs (84 to 104 atoms): 122 to 181 s each on 16 vCPUs (AMD EPYC).", "optB88-vdW single point on a slab in our DFT code, with a search for lower electronic states, 2 runs (84 to 104 atoms): 37 to 65 s each on 16 vCPUs (AMD EPYC).", "RPBE single point on a slab in our DFT code, with a search for lower electronic states, 2 runs (84 to 104 atoms): 27 to 45 s each on 16 vCPUs (AMD EPYC).", "searches for saddles and their ends with a learned potential, and not DFT (104 atoms): 26 s on one shared H100.", "rev-vdW-DF2 force constants of an adsorbate by finite differences in our DFT code, 4 runs (104 atoms): 488 to 1,066 s each on 16 vCPUs (AMD EPYC, Intel Xeon)."]}